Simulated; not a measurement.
{"formula": "Ag5Au3S4", "space_group": "P1", "property": "electric field gradients and quadrupole couplings", "method": {"name": "r²SCAN", "program": "dft", "known_error": "These runs use's own PAW data, which differ from the ground state's."}, "notes": ["The gradients are for atoms at rest. Vzz is the tensor's principal value of largest size. A coupling is the size of eQVzz/h, for the isotope's tabulated quadrupole moment Q (Stone, IAEA, INDC(NDS)-0833, 2021). A site's number counts its element's sites in the structure's order.", "Spin–orbit coupling is left out, which can move the gradients at and beside Au. In our tests it moved some heavy elements' by next to nothing, and Bi's in Bi₂Se₃ by over half.", "The remaining notes are on the crystal's structure and ground state.", "r²SCAN puts Cu's and Ag's filled d levels too high, so such a compound's gap is typically 0.6 to 1.1 eV too narrow, and can close."], "caution": "The crystal's structure or ground state is in some doubt; see the notes after the results.", "values": {"sites": {"Ag1": {"Vzz_1e21_V_per_m2": -13.4, "asymmetry": 0.46}, "Ag2": {"Vzz_1e21_V_per_m2": -13.6, "asymmetry": 0.15}, "Ag3": {"Vzz_1e21_V_per_m2": -12.9, "asymmetry": 0.48}, "Ag4": {"Vzz_1e21_V_per_m2": 7.82, "asymmetry": 0.4}, "Ag5": {"Vzz_1e21_V_per_m2": -12.8, "asymmetry": 0.37}, "Au1": {"Vzz_1e21_V_per_m2": -46.3, "asymmetry": 0.13, "Vzz_axis": "towards a neighbouring S", "isotope": "197Au", "quadrupole_coupling_size_MHz": 612, "highest_NQR_line_MHz": 307}, "Au2": {"Vzz_1e21_V_per_m2": -45.1, "asymmetry": 0.19, "Vzz_axis": "towards a neighbouring S", "isotope": "197Au", "quadrupole_coupling_size_MHz": 596, "highest_NQR_line_MHz": 300}, "Au3": {"Vzz_1e21_V_per_m2": -46.7, "asymmetry": 0.13, "Vzz_axis": "towards a neighbouring S", "isotope": "197Au", "quadrupole_coupling_size_MHz": 617, "highest_NQR_line_MHz": 309}, "S1": {"Vzz_1e21_V_per_m2": -6.66, "asymmetry": 0.4, "isotope": "33S", "quadrupole_coupling_size_MHz": 11.2, "highest_NQR_line_MHz": 5.74}, "S2": {"Vzz_1e21_V_per_m2": -5.16, "asymmetry": 0.33, "isotope": "33S", "quadrupole_coupling_size_MHz": 8.66, "highest_NQR_line_MHz": 4.41}, "S3": {"Vzz_1e21_V_per_m2": -5.48, "asymmetry": 0.32, "isotope": "33S", "quadrupole_coupling_size_MHz": 9.19, "highest_NQR_line_MHz": 4.67}, "S4": {"Vzz_1e21_V_per_m2": -8.79, "asymmetry": 0.04, "isotope": "33S", "quadrupole_coupling_size_MHz": 14.7, "highest_NQR_line_MHz": 7.37}}}, "structure": {"cell": {"a": 4.691, "b": 4.791, "c": 12.997, "alpha": 90.72, "beta": 89.98, "gamma": 111.44}, "sites": [["Ag", "1a", 0, 0, 0], ["Ag", "1a", -0.0412, 0.8709, 0.2258], ["Ag", "1a", 0.4368, 0.0564, 0.7531], ["Ag", "1a", 0.3983, 0.4223, 0.1491], ["Ag", "1a", 0.7202, 0.3256, 0.5057], ["Au", "1a", 0.2222, 0.5608, 0.8968], ["Au", "1a", 0.2748, 0.5185, 0.6311], ["Au", "1a", 0.2321, 0.5764, 0.3703], ["S", "1a", 0.4575, 0.8755, 0.0335], ["S", "1a", 0.5867, 0.782, 0.4997], ["S", "1a", 0.9972, 0.2244, 0.764], ["S", "1a", 0.8635, 0.3335, 0.2466]], "relaxed_in": "r²SCAN", "starting_structure": "a calculated one from the Materials Project"}, "ground_state": {"method": "r²SCAN", "program": "dft", "energy_above_hull_meV_per_atom": 35, "magnetic_order": "none"}, "notes_on_the_results": {"notes": ["By Löwdin's projections in the DFT code, Au1's d orbitals hold 9.66 electrons, and dxy + dx²−y² − (dxz + dyz)/2 − dz² is +0.26, with z along the axis of Vzz; Au2's d orbitals hold 9.66 electrons, and dxy + dx²−y² − (dxz + dyz)/2 − dz² is +0.26, with z along the axis of Vzz; Au3's d orbitals hold 9.67 electrons, and dxy + dx²−y² − (dxz + dyz)/2 − dz² is +0.25, with z along the axis of Vzz. These counts move charge from anions to cations, so they compare only between sites with like neighbours, and to about 0.03 electron. A positive imbalance makes Vzz more positive, but uneven p orbitals, which aren't counted, often outweigh it.", "The gradient at Au1, Au2 and Au3 is less sure than the known error says. Those of linear gold(I) were 11 to 38% too small, and those of square-planar gold(III) up to 1.9 mm/s off, most of all where the measured one is near zero.", "The remaining notes are on the crystal's structure and ground state.", "The crystal's relaxation moved far from the starting structure.", "Started from a learned potential's guess instead, DFT relaxes the crystal into another form, with space group C2 and 23.47 Å³ per atom, which is 18 meV per atom lower, and which the energy above the hull doesn't count.", "Learned potentials relaxed some other structures of this formula and put them higher, and DFT didn't calculate them, so one may still be lower."]}, "run_times": {"this_property": ["r²SCAN single point with electric field gradients (12 atoms, 160 k-points): 2.1 min on 4 vCPUs (Intel Xeon).", "r²SCAN single point (12 atoms, 160 k-points): 31 s on 16 vCPUs (AMD EPYC).", "Together these used 17 vCPU-minutes."]}}